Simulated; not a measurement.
{"formula": "InAl2F9", "space_group": "P321", "property": "second-order optical susceptibility", "method": {"name": "r²SCAN perturbation theory to third order, for the electrons at low frequency with the ions held", "program": "The DFT code, with our own scripts for the figures over directions", "known_error": "In our tests on 17 crystals with gaps over 1.5 eV in r²SCAN, a main entry was typically 15% from the one measured with infrared light and at worst 3 times it, in NaNO₂, and small entries were far rougher."}, "notes": ["The response has local fields but no excitons, and keeps r²SCAN's own gap, which is about 6.4 eV on its k-mesh, though a mesh can miss the band edges.", "d is half of χ⁽²⁾, in Voigt's notation with x along a and z along c. Symmetry, and Kleinman's at low frequency, gives the entries that aren't listed, and all change sign in the inverted crystal.", "A powder's d is Kurtz and Perry's root mean square over orientations, which ignores phase matching. The largest d is a size, without its sign.", "Miller's ratio is the powder's d over the cube of the mean linear susceptibility.", "The remaining notes are on the crystal's structure and ground state.", "The gap of a halide in r²SCAN is typically 25 to 35% too narrow, by our tests."], "values": {"powder_d_pm_per_V": 0.15, "largest_d_with_pump_and_harmonic_polarised_alike_pm_per_V": 0.21, "light_polarised_for_that_d": "along a", "d_pm_per_V": {"d11": 0.21}, "refractive_indices_for_light_polarised": {"across c": 1.416, "along c": 1.432}, "miller_ratio_pm_per_V": 0.137}, "structure": {"cell": {"a": 5, "c": 6.775}, "sites": [["In", "1a", 0, 0, 0], ["Al", "2d", "1/3", "2/3", 0.351], ["F", "3f", 0.5864, 0, 0.5], ["F", "6g", 0.0761, 0.352, 0.1933]], "relaxed_in": "r²SCAN", "starting_structure": "a calculated one, made by putting other elements into a structure from the Materials Project or the Crystallography Open Database and relaxing it with the learned potential PET-OMat"}, "ground_state": {"method": "r²SCAN", "program": "dft", "energy_above_hull_meV_per_atom": 28, "magnetic_order": "none"}, "run_times": {"this_property": ["r²SCAN DFPT Raman tensors and χ⁽²⁾ with their ground state (12 atoms, 3×3×3 k-mesh, 48-point k-mesh for the density and further k-points of its own for the field's response): 22 s on 16 vCPUs (Intel Xeon)."]}}